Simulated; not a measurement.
{"formula": "Ni12InSb3", "space_group": "P4/mmm", "property": "relaxed structure and formation energy", "method": {"name": "r²SCAN", "program": "dft", "known_error": "On alloys and other crystals with few anions or none in our tests, it missed measured formation enthalpies by 0.05 eV per atom and volumes by 1.5% on average. Its competing phases and elements may have used any of our builds. Put on one zero, their energies agreed within 0.13 meV per atom in nine of ten, but about one magnetic run in fifty ended in another state."}, "notes": ["A learned potential took the relaxation's first steps, and DFT finished it. No distortion of lower symmetry was looked for, except any that an order of spins or orbitals brings, so the crystal may be unstable against one.", "The values with spin–orbit coupling rest on a further run, with no atom moved. All the others leave it out.", "The hull is built from a list of measured and predicted phases of these elements, in the same method. Most of those were relaxed by a learned potential and then loosely by DFT, which in a few left the potential's cell as it was.", "In our tests the cohesive energies of 22 transition metals missed by 0.4 eV per atom on average, and a compound carries its elements' errors in proportion.", "The states at the Fermi level are averaged over about 0.1 eV.", "A label such as Ni1 counts that element's sites, in the structure's order.", "Our list of phases has no other structure of this formula, so none was compared."], "structure": {"cell": {"a": 3.694, "c": 14.728}, "sites": [["Ni", "1a", 0, 0, 0], ["Ni", "1b", 0, 0, 0.5], ["Ni", "2g", 0, 0, 0.2535], ["Ni", "4i", 0, 0.5, 0.1273], ["Ni", "4i", 0, 0.5, 0.3755], ["In", "1c", 0.5, 0.5, 0], ["Sb", "1d", 0.5, 0.5, 0.5], ["Sb", "2h", 0.5, 0.5, 0.248]], "relaxed_in": "r²SCAN", "before_relaxation": {"source": "a calculated one from the Alexandria database", "space_group": "P4/mmm", "cell": {"a": 3.736, "c": 14.892}, "sites": [["Ni", "1a", 0, 0, 0], ["Ni", "1b", 0, 0, 0.5], ["Ni", "2g", 0, 0, 0.254], ["Ni", "4i", 0, 0.5, 0.1275], ["Ni", "4i", 0, 0.5, 0.3758], ["In", "1c", 0.5, 0.5, 0], ["Sb", "1d", 0.5, 0.5, 0.5], ["Sb", "2h", 0.5, 0.5, 0.2482]]}}, "values": {"formation_energy_eV_per_atom": -0.095, "energy_above_hull_meV_per_atom": 34, "cohesive_energy_eV_per_atom": 4.21, "band_gap_eV": 0.0, "states_at_fermi_level_per_eV_per_atom": 0.53, "unenhanced_sommerfeld_coefficient_mJ_per_K2_per_mol_of_atoms": 1.24, "density_g_per_cm3": 9.79, "volume_Å3_per_atom": 12.56, "magnetic_order": "none", "formation_energy_with_spin_orbit_eV_per_atom": -0.093, "band_gap_with_spin_orbit_eV": 0.0, "states_at_fermi_level_with_spin_orbit_per_eV_per_atom": 0.53, "dimensions_of_bonding": 3, "is_polar": false, "nearest_neighbours_Å": {"Ni–Sb": 2.56, "Ni–Ni": 2.58, "Ni–In": 2.61}, "neighbours": {"Ni1": "4 In at 2.61 Å and 8 Ni at 2.63 Å [cuboctahedron]", "Ni2, Ni3 and Ni5": "8 Ni at 2.58 to 2.62 Å and 4 Sb at 2.60 to 2.63 Å [cuboctahedron]", "Ni4": "2 Sb at 2.56 Å, 8 Ni (4 at 2.61, 2 at 2.62 and 2 at 2.63 Å) and 2 In at 2.63 Å [cuboctahedron]", "In": "12 Ni (4 at 2.61 and 8 at 2.63 Å) [cuboctahedron]", "Sb1 and Sb2": "12 Ni at 2.56 to 2.63 Å [cuboctahedron]"}, "shortest_distances_of_other_pairs_Å": {"In–Sb": 3.65, "In–In": 3.69, "Sb–Sb": 3.69}, "lowest_mixture_of_other_formulas": [{"formula": "Ni12In3Sb7", "space_group": "P1", "share_of_atoms": 0.458, "formation_energy_eV_per_atom": -0.235, "structure_is_from": "our own calculations"}, {"formula": "Ni", "share_of_atoms": 0.458}, {"formula": "NiSb", "space_group": "P6_3/mmc", "share_of_atoms": 0.083, "formation_energy_eV_per_atom": -0.255, "structure_is_from": "the Materials Project"}], "energy_above_that_mixture_meV_per_atom": 34}, "notes_on_the_results": {"notes": ["The formation energy is relative to ferromagnetic fcc Ni, tetragonal In and rhombohedral Sb.", "The relaxed crystal is itself among the listed phases, one from Alexandria.", "No lower state came from starting with parallel or opposed spins."]}, "run_times": {"relaxation_and_ground_state": ["The learned potential PET-OMat, first guess at the structure, which DFT may not use (16 atoms): 9 s on 4 vCPUs (AMD EPYC).", "r²SCAN single point, 11 runs (16 atoms): from 19 s (196 k-points, light settings) to 80 s (196 k-points, spin-polarised, light settings) on 4 vCPUs (Intel Xeon), summing to 9.6 min.", "r²SCAN single point, 2 runs (16 atoms): 21 s (1,014 k-points) and 23 s (196 k-points, spin-polarised, light settings) on 16 vCPUs (Intel Xeon).", "r²SCAN relaxation (16 atoms, 196 k-points, 6 steps): 18 s on 16 vCPUs (Intel Xeon).", "r²SCAN single point with band energies (16 atoms, 256 k-points, bands at 123 k-points): 23 s on 16 vCPUs (Intel Xeon).", "r²SCAN single point with density of states (16 atoms, 98 k-points, 784-point k-mesh for the density of states): 18 s on 16 vCPUs (Intel Xeon).", "r²SCAN+SOC single point with density of states (16 atoms, 98 k-points, 784-point k-mesh for the density of states): 78 s on 16 vCPUs (Intel Xeon).", "Together these used 87 vCPU-minutes."]}}